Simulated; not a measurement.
{"fragment": "CHCCH", "formula": "C3H2", "face": "RuAl(110)", "about": "Part of a network of reactions for the thermal atomic layer deposition of RuAl on itself. The slab was cut from the crystal at rev-vdW-DF2's lattice (a = 2.993 Å), and is 6.3 Å thick, with its lowest 50% of atoms held and Al and Ru outermost. In rev-vdW-DF2 its surface energy is 42% above that of the lowest face that was tried, (100), at chemical potentials midway between those of the film's equilibria with its two neighbouring solids. In rev-vdW-DF2's tests of this slab with Cl, CO and an adatom, a finer k-mesh than the energies' moved an energy of adsorption by up to 0.007 eV (0.4%), a wider cell (where the site was the same) by 0.01 eV (0.6%), and more held layers by 0.05 eV (2.7%), where the percentages are of those energies' mean size. The clean slab has no moment in rev-vdW-DF2, but r²SCAN+rVV10 has a magnetic state that is 1 meV an atom lower, which isn't used.", "method": "Plane-wave PAW DFT. rev-vdW-DF2 made the structures and vibrations, from starts that learned potentials proposed, and r²SCAN+rVV10, optB88-vdW and RPBE are single points on those structures. optB88-vdW is close kin to rev-vdW-DF2, so their agreement shows little, and RPBE has no dispersion, so it binds large fragments too weakly. A star marks what is adsorbed. Each fragment is alone in its cell on a clean face, where a film that grows is crowded and rough. Energies are electronic, with no zero-point energy unless they say so. The slab is Al32Ru32, with its lowest 32 atoms held, in a cell of 1.01 nm² by 22.5 Å, with a dipole correction. Its k-mesh is 2×2 shifted for structures and 3×3 for energies, which are extrapolated from a Gaussian smearing of 0.2 eV. Each energy had a search for lower electronic states. rev-vdW-DF2's also tested for a magnet, and the other methods have spin only where it found one. Free molecules and solids were relaxed in rev-vdW-DF2 too, in cells and meshes of their own, and each method has one cutoff for them and the slab. Atoms count as bonded within 1.22 times the sum of their covalent radii plus 0.1 Å, and hollows of different stacking aren't told apart. Wavenumbers are with the slab held still, so by the reduced mass the stretch of a bond to one of its atoms is too low, by up to about half where that atom is much the lighter.", "search": "The learned potential PET-MAD relaxed 112 starts, which were made by docking it at random sites. It then tried 64 changes to the lowest. Another learned potential relaxed 144 more starts. DFT relaxed 3 of the proposed structures.", "known_errors": ["Against 9 binding energies of H, O and small molecules on Ru, Rh and Ir, derived from measurements, the mean absolute error was 0.33 eV (29% of the mean size) in rev-vdW-DF2, 0.49 (43%) in r²SCAN+rVV10, 0.33 (29%) in optB88-vdW and 0.29 (25%) in RPBE. In rev-vdW-DF2, all of them were too strong. RPBE's error is mostly that of NH₃ and two alkanes, which it binds too weakly or not at all. In rev-vdW-DF2, 7 differences between them of over 0.2 eV (0.61 on average) were 25% off, and 100% had the right sign. So rev-vdW-DF2 missed our pass mark (0.2 eV and 25%, with differences under 50% off and 85% right in sign). Trends between faces are barely tested. No measured case had a halogen, a precursor or a large ligand, or was on Mo or a compound.", "A random 75 early fragments were searched again, about three times as hard and from another seed. In rev-vdW-DF2 that found a state over 0.1 eV lower (3% of a mean formation energy) in 6 of them, by at most 0.8 eV. The larger ones among them had had about 50 to 65 starts on PET-MAD, where later ones have 112."], "formation_energy_eV": {"reaction": "3 CH4(g) → CHCCH* + 5 H2(g)", "rev-vdW-DF2": 3.58, "r²SCAN+rVV10": 3.86, "optB88-vdW": 3.7, "RPBE": 4.59, "range": "1.01 eV, 26% of their mean size (0.28 eV without RPBE)", "signs": "agree"}, "in_rev-vdW-DF2": {"bonded": "C to 2 Ru; C to 2 Al and 1 Ru (×2)", "bonds_to_the_slab_Å": {"C1–Ru(s)": [2.11, 2.13], "C3–Ru(s)": [2.04], "C3–Al(s)": [2.13, 2.55], "C4–Ru(s)": [2.07], "C4–Al(s)": [2.19, 2.44]}, "own_bonds_Å": {"C1–H2": 1.1, "C1–C3": 1.41, "C3–C4": 1.4, "C4–H5": 1.11}, "bader_charge_e": -1.3, "bader_charges_e": {"C1": -0.31, "H2": 0.07, "C3": -0.56, "C4": -0.56, "H5": 0.06}, "work_function_eV": {"clean": 4.91, "with_it": 4.67}, "d_band_centre_of_the_bonded_atoms_when_clean_eV": -0.83, "largest_move_of_a_slab_atom_Å": 0.23, "wavenumbers_cm-1": "179 242 313 405 448 478 534 662 707 904 965 1043 1374 2905 2983", "poses_and_their_eV_above_it_on_the_structures_mesh": [["C to 2 Ru; C to 2 Al and 1 Ru (×2)", 0.0], ["C to 2 Al and 2 Ru; C to 1 Al and 2 Ru (×2)", 0.15], ["C to 2 Al and 1 Ru (×2); C to 1 Ru", 0.32]], "structure_Å": "C1 0.00 0.00 1.62; H2 0.56 -0.25 2.53; C3 -1.40 -0.13 1.45; C4 -2.65 0.50 1.54; H5 -2.88 1.04 2.48; Ru(s) -0.54 -1.35 0.06; Ru(s) 1.08 1.07 0.15; Al(s) -1.49 1.27 -0.16; Al(s) -3.14 -1.37 0.06; Ru(s) -4.05 1.03 0.10"}, "run_times": ["a search for a fragment's poses with the learned potential PET-MAD (69 atoms): 208 s on 16 vCPUs (AMD EPYC).", "relaxations with a learned potential, and not DFT (69 atoms): 22 s on one shared H100.", "rev-vdW-DF2 relaxation of a slab, 4 runs (64 to 69 atoms): 22 to 167 s each on 16 vCPUs (AMD EPYC, Intel Xeon).", "rev-vdW-DF2 single point on a slab, with a search for lower electronic states, 3 runs (64 to 69 atoms): 40 to 566 s each on 16 vCPUs (Intel Xeon).", "r²SCAN+rVV10 single point on a slab, with a search for lower electronic states, 2 runs (64 to 69 atoms): 60 to 218 s each on 16 vCPUs (AMD EPYC, Intel Xeon).", "optB88-vdW single point on a slab, with a search for lower electronic states, 2 runs (64 to 69 atoms): 53 to 61 s each on 16 vCPUs (AMD EPYC, Intel Xeon).", "RPBE single point on a slab, with a search for lower electronic states, 2 runs (64 to 69 atoms): 22 to 27 s each on 16 vCPUs (AMD EPYC, Intel Xeon).", "rev-vdW-DF2 force constants of an adsorbate by finite differences in the DFT code (69 atoms): 378 s on 16 vCPUs (Intel Xeon)."]}